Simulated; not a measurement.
{"formula": "K3Sm(PO4)2", "space_group": "P2_1/m", "property": "Raman spectrum", "method": {"name": "harmonic modes at Γ, from force constants, Born charges and Raman tensors by perturbation theory in r²SCAN, with Placzek's formula for a powder's areas at 532 nm and 300 K, off resonance", "program": "Our DFT code, with our own scripts for the modes, their symmetries and their areas", "known_error": "In our tests on 40 insulators, half of 110 measured Raman lines were met within 1.4%, and nine in ten within 7%; none of those crystals had an imaginary mode at Γ."}, "notes": ["Strongest means of largest area. Widths aren't calculated, and a narrow line may stand taller.", "Only a few kinds of bond are examined in naming a mode's motion, so it may also stretch others.", "Our tests of these vibrations against measurement had no crystal with a partly filled 4f shell in the core.", "The remaining notes are on the crystal's structure and ground state.", "Sm is calculated as trivalent, with its 4f electrons held in the core, so their moment and levels are left out. Its PAW file is pslibrary's, regenerated with an added f projector that was set by agreement with VASP.", "Sm's empty 4f level may really lie below the conduction band, and narrow the gap.", "The gap in r²SCAN is usually too narrow, unless a real 4f level lies inside it."], "caution": "Some of these results are doubtful; see the notes after them.", "structure": {"cell": {"a": 7.409, "b": 5.638, "c": 9.476, "beta": 90.78}, "sites": [["K", "2e", 0.0069, 0.25, 0.1901], ["K", "2e", 0.2993, 0.25, 0.9176], ["K", "2e", 0.8639, 0.25, 0.5923], ["Sm", "2e", 0.5065, 0.25, 0.2914], ["P", "2e", 0.308, 0.25, 0.5738], ["P", "2e", 0.7333, 0.25, 0.9128], ["O", "2e", 0.2175, 0.25, 0.4254], ["O", "2e", 0.5132, 0.25, 0.5496], ["O", "2e", 0.6762, 0.25, 0.0692], ["O", "2e", 0.9381, 0.25, 0.8991], ["O", "4f", 0.2524, 0.0264, 0.6568], ["O", "4f", 0.3461, 0.5269, 0.1611]], "relaxed_in": "r²SCAN", "starting_structure": "a calculated one from the Materials Project"}, "values": {"lines_allowed_by_symmetry": 42, "strongest_line_cm-1": null, "strongest_line_percent_of_area": null, "strongest_line_efficiency_1e-9_per_cm_per_sr": null, "total_efficiency_1e-9_per_cm_per_sr": null, "lines": [{"frequency_cm-1": 73, "symmetry": "Ag", "area_percent_of_strongest": null, "kinetic_energy_and_motion": "O 38%, Sm 34%, K 22%"}, {"frequency_cm-1": 81, "symmetry": "Bg", "area_percent_of_strongest": null, "kinetic_energy_and_motion": "Sm 74%, O 15%"}, {"frequency_cm-1": 91, "symmetry": "Bg", "area_percent_of_strongest": null, "kinetic_energy_and_motion": "K 77%, O 20%"}, {"frequency_cm-1": 98, "symmetry": "Bg", "area_percent_of_strongest": null, "kinetic_energy_and_motion": "O 59%, K 36%"}, {"frequency_cm-1": 111, "symmetry": "Ag", "area_percent_of_strongest": null, "kinetic_energy_and_motion": "K 68%, Sm 20%"}, {"frequency_cm-1": 112, "symmetry": "Ag", "area_percent_of_strongest": null, "kinetic_energy_and_motion": "K 76%, Sm 19%"}, {"frequency_cm-1": 123, "symmetry": "Ag", "area_percent_of_strongest": null, "kinetic_energy_and_motion": "K 55%, O 19%"}, {"frequency_cm-1": 124, "symmetry": "Bg", "area_percent_of_strongest": null, "kinetic_energy_and_motion": "K 77%, O 19%"}, {"frequency_cm-1": 135, "symmetry": "Ag", "area_percent_of_strongest": null, "kinetic_energy_and_motion": "K 52%, Sm 38%"}, {"frequency_cm-1": 139, "symmetry": "Ag", "area_percent_of_strongest": null, "kinetic_energy_and_motion": "K 85%"}, {"frequency_cm-1": 147, "symmetry": "Bg", "area_percent_of_strongest": null, "kinetic_energy_and_motion": "O 61%, K 34%; turns PO₄ groups"}, {"frequency_cm-1": 154, "symmetry": "Ag", "area_percent_of_strongest": null, "kinetic_energy_and_motion": "K 46%, O 43%"}, {"frequency_cm-1": 162, "symmetry": "Ag", "area_percent_of_strongest": null, "kinetic_energy_and_motion": "K 61%, O 27%"}, {"frequency_cm-1": 166, "symmetry": "Bg", "area_percent_of_strongest": null, "kinetic_energy_and_motion": "O 66%, K 32%; turns PO₄ groups"}, {"frequency_cm-1": 172, "symmetry": "Bg", "area_percent_of_strongest": null, "kinetic_energy_and_motion": "O 79%; turns PO₄ groups"}, {"frequency_cm-1": 181, "symmetry": "Ag", "area_percent_of_strongest": null, "kinetic_energy_and_motion": "K 54%, O 33%"}, {"frequency_cm-1": 183, "symmetry": "Ag", "area_percent_of_strongest": null, "kinetic_energy_and_motion": "O 60%, K 22%, P 17%; shifts PO₄ groups"}, {"frequency_cm-1": 187, "symmetry": "Bg", "area_percent_of_strongest": null, "kinetic_energy_and_motion": "O 69%, P 19%; shifts PO₄ groups"}, {"frequency_cm-1": 201, "symmetry": "Ag", "area_percent_of_strongest": null, "kinetic_energy_and_motion": "O 65%, P 18%"}, {"frequency_cm-1": 211, "symmetry": "Bg", "area_percent_of_strongest": null, "kinetic_energy_and_motion": "O 62%, K 17%"}, {"frequency_cm-1": 211, "symmetry": "Ag", "area_percent_of_strongest": null, "kinetic_energy_and_motion": "O 43%, K 31%, P 20%; shifts PO₄ groups"}, {"frequency_cm-1": 233, "symmetry": "Ag", "area_percent_of_strongest": null, "kinetic_energy_and_motion": "O 54%, P 23%; shifts PO₄ groups"}, {"frequency_cm-1": 242, "symmetry": "Bg", "area_percent_of_strongest": null, "kinetic_energy_and_motion": "O 91%; turns PO₄ groups"}, {"frequency_cm-1": 244, "symmetry": "Ag", "area_percent_of_strongest": null, "kinetic_energy_and_motion": "O 63%, Sm 24%; stretches Sm–O"}, {"frequency_cm-1": 409, "symmetry": "Ag", "area_percent_of_strongest": null, "kinetic_energy_and_motion": "O 99%; bends PO₄ groups"}, {"frequency_cm-1": 410, "symmetry": "Bg", "area_percent_of_strongest": null, "kinetic_energy_and_motion": "O 100%; bends PO₄ groups"}, {"frequency_cm-1": 420, "symmetry": "Bg", "area_percent_of_strongest": null, "kinetic_energy_and_motion": "O 100%; bends PO₄ groups"}, {"frequency_cm-1": 445, "symmetry": "Ag", "area_percent_of_strongest": null, "kinetic_energy_and_motion": "O 98%; bends PO₄ groups"}, {"frequency_cm-1": 554, "symmetry": "Bg", "area_percent_of_strongest": null, "kinetic_energy_and_motion": "O 78%, P 22%; bends PO₄ groups"}, {"frequency_cm-1": 554, "symmetry": "Ag", "area_percent_of_strongest": null, "kinetic_energy_and_motion": "O 77%, P 23%; bends PO₄ groups"}, {"frequency_cm-1": 566, "symmetry": "Ag", "area_percent_of_strongest": null, "kinetic_energy_and_motion": "O 74%, P 26%; bends PO₄ groups"}, {"frequency_cm-1": 572, "symmetry": "Ag", "area_percent_of_strongest": null, "kinetic_energy_and_motion": "O 78%, P 22%; bends PO₄ groups"}, {"frequency_cm-1": 583, "symmetry": "Bg", "area_percent_of_strongest": null, "kinetic_energy_and_motion": "O 69%, P 31%; bends PO₄ groups"}, {"frequency_cm-1": 607, "symmetry": "Ag", "area_percent_of_strongest": null, "kinetic_energy_and_motion": "O 81%, P 18%; bends PO₄ groups"}, {"frequency_cm-1": 934, "symmetry": "Ag", "area_percent_of_strongest": null, "kinetic_energy_and_motion": "O 100%; stretches P–O symmetrically"}, {"frequency_cm-1": 969, "symmetry": "Ag", "area_percent_of_strongest": null, "kinetic_energy_and_motion": "O 91%; stretches P–O"}, {"frequency_cm-1": 978, "symmetry": "Bg", "area_percent_of_strongest": null, "kinetic_energy_and_motion": "O 59%, P 41%; stretches P–O antisymmetrically"}, {"frequency_cm-1": 992, "symmetry": "Ag", "area_percent_of_strongest": null, "kinetic_energy_and_motion": "O 65%, P 35%; stretches P–O antisymmetrically"}, {"frequency_cm-1": 1010, "symmetry": "Bg", "area_percent_of_strongest": null, "kinetic_energy_and_motion": "O 55%, P 45%; stretches P–O antisymmetrically"}, {"frequency_cm-1": 1022, "symmetry": "Ag", "area_percent_of_strongest": null, "kinetic_energy_and_motion": "O 57%, P 43%; stretches P–O antisymmetrically"}, {"frequency_cm-1": 1053, "symmetry": "Ag", "area_percent_of_strongest": null, "kinetic_energy_and_motion": "O 55%, P 45%; stretches P–O antisymmetrically"}, {"frequency_cm-1": 1101, "symmetry": "Ag", "area_percent_of_strongest": null, "kinetic_energy_and_motion": "O 56%, P 44%; stretches P–O antisymmetrically"}], "optical_modes_by_where_symmetry_allows_them": {"Raman": "26Ag + 16Bg", "infrared": "15Au + 24Bu"}, "mean_electronic_permittivity": 2.72}, "ground_state": {"method": "r²SCAN", "program": "our DFT code", "energy_above_hull_meV_per_atom": 0, "magnetic_order_without_4f_moments": "none"}, "notes_on_the_results": {"notes": ["By the unsettled areas, the line of largest area, at 969 cm⁻¹ and of symmetry Ag, has an efficiency of 24.7 × 10⁻⁹ per cm and steradian, and 15% of the area of all the lines. Together, they have 163 × 10⁻⁹ per cm and steradian.", "The line at 978 cm⁻¹ is 80% as strong as the strongest, so the calculation's error could make them change places.", "No strongest line or area counts as a value, since the structure is unstable as calculated.", "In the vibration at 969 cm⁻¹, with the largest move of an atom taken as 0.1 Å, the first-order changes of length include 0.00 to +0.13 Å for P–O (1.53 to 1.55 Å long, and changing most at 1.55), −0.10 to 0.00 Å for Sm–O (2.31 to 2.50 Å long, and changing most at 2.47) and −0.06 to +0.02 Å for K–O (2.62 to 3.12 Å long, and changing most at 2.68).", "For the three strongest lines by the unsettled areas, the sites with at least 15% of the kinetic energy are: O3 (50%), O6 (23%) and O4 (18%) in the Ag line at 969 cm⁻¹; O6 (59%) and P2 (41%) in the Bg line at 978 cm⁻¹; O5 (51%), O1 (26%) and O2 (22%) in the Ag line at 934 cm⁻¹. An element's sites are numbered in the structure's order.", "An imaginary frequency means that in r²SCAN the crystal would distort along that vibration. Moving the atoms along the vibration at 39i cm⁻¹ would lower the space group to P2_1.", "An imaginary mode, Au at 39i cm⁻¹, isn't Raman-active, and so isn't among the lines.", "Its harmonic spectrum, by frozen waves, has a mode of 39i cm⁻¹ at Γ, so the crystal may distort at 0 K, and all of this is for the undistorted structure."]}, "run_times": {"this_property": ["Our DFT code, r²SCAN DFPT Γ-point phonons, permittivity and Born charges with their ground state (28 atoms, 24 k-points): 13 min on 16 vCPUs (AMD EPYC).", "Our DFT code, r²SCAN DFPT Raman tensors and χ⁽²⁾ with their ground state (28 atoms, 18 k-points, 32-point k-mesh for the field's response in a reduced basis): 20 min on 16 vCPUs (Intel Xeon).", "Together these used 8.8 vCPU-hours."]}}